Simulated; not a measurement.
{"formula": "Rb3LiMn2Br8", "space_group": "P-3m1", "property": "band gap", "method": {"name": "HSE06, without phonons or spin–orbit coupling", "program": "dft"}, "notes": ["Whether the gap is direct is judged in the zone of the magnetic cell, which is twice as large as the crystal's primitive cell and folds its bands.", "Excitations within a partly filled d shell can absorb light far below this gap.", "The remaining notes are on the crystal's structure and ground state.", "r²SCAN+U+rVV10 can choose the wrong magnetic order, or give one to a crystal that really has none."], "structure": {"cell": {"a": 7.506, "c": 9.573}, "sites": [["Rb", "1a", 0, 0, 0], ["Rb", "2d", "1/3", "2/3", 0.3897], ["Li", "1b", 0, 0, 0.5], ["Mn", "2d", "1/3", "2/3", 0.7959], ["Br", "2d", "1/3", "2/3", 0.0506], ["Br", "6i", 0.1606, 0.8394, 0.6793]], "relaxed_in": "r²SCAN+U+rVV10 (U = 1.7 eV on Mn)", "starting_structure": "a calculated one from the Alexandria database"}, "values": {"band_gap_eV": 4.74, "gap_type": "indirect", "least_direct_gap_eV": 4.78, "sizes_of_the_largest_moments_within_atomic_spheres_μB": {"Mn": 4.37}}, "ground_state": {"method": "r²SCAN+U+rVV10", "program": "dft", "energy_above_hull_meV_per_atom": 56, "band_gap_eV": 4.12, "magnetic_order": "antiferromagnetic"}, "notes_on_the_results": {"on_the_method": {"known_error": "We have no test on such salts of divalent manganese, and in our tests on ten ionic halides without moments, to which it gave 4 to 6 eV, HSE06 was 1.1 to 2.6 eV narrower than the measured band gap."}}, "run_times": {"this_property": ["HSE06 single point with band energies (28 atoms, 8 k-points, bands at 4 k-points, spin-polarised): 1.8 min on 32 vCPUs (Intel Xeon)."]}}